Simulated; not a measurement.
{"formula": "BaMg9Zn3", "space_group": "C2/m", "property": "orbital make-up of the electronic states", "method": {"name": "r²SCAN, with Löwdin's projections of the states", "program": "our DFT code", "known_error": "In our tests on 61 crystals, our DFT code and VASP agreed within 0.05 eV on a centre and 1 point on a share nine times in ten, but another choice of orbitals often changes a share by 10 to 60% of itself, and typically moves a centre by 0.1 eV, or by 0.3 for an early metal's d and 0.7 for a metal's p."}, "notes": ["Our DFT code projects the states on free atoms' orbitals, made orthogonal by Löwdin's method, and our own script averages over energy, so counts and shares are approximate.", "A shell's centre is the mean energy of the middle 80% of its filled states, over all its element's atoms, and its marks are the means around their 10% and 90% points. Its count includes its share of the bonds, so a formally empty shell has one too.", "In our tests against measurement (in arXiv:1505.05245 and arXiv:2007.11150), r²SCAN put the d states of Zn and Cd 1.6 to 3.2 eV too high.", "Energies are from the Fermi level, and states are counted down to −17 eV. A shell may have gaps between its marks, so its centre is a mean and needn't be a level. Weight in a distant band can pull a mark far out, and the centre too.", "Densities of states are of both spins, and are converged to about 5%, except beside narrow peaks and in dips. Those at the Fermi level are averaged over about 0.1 eV, so beside a steep edge they take in its tail.", "The empty d shell of Ba is projected on for the shares, and not for the counts.", "The d shell of Ba is wide enough to take in part of the neighbours' states, so its weight at the Fermi level can be too high.", "These states are calculated without spin–orbit coupling, which would split Ba 5p."], "caution": "Some of these results are doubtful; see the notes after them.", "structure": {"cell": {"a": 5.615, "b": 14.484, "c": 7.588, "beta": 109.87}, "sites": [["Ba", "2a", 0, 0, 0], ["Mg", "2c", 0, 0, 0.5], ["Mg", "8j", 0.0975, 0.3864, 0.2181], ["Mg", "8j", 0.164, 0.1805, 0.3461], ["Zn", "2d", 0, 0.5, 0.5], ["Zn", "4e", 0.25, 0.25, 0]], "relaxed_in": "r²SCAN", "starting_structure": "a calculated one from the Alexandria database"}, "values": {"filled_shells": {"Ba 5p": {"electrons_per_atom": 6.0, "centre_eV": -13.61, "lower_mark_eV": -13.6, "upper_mark_eV": -13.6}, "Zn 3d": {"electrons_per_atom": 10.0, "centre_eV": -7.41, "lower_mark_eV": -7.6, "upper_mark_eV": -7.2}}, "states_at_the_fermi_level_per_eV_per_atom": 0.35, "mean_states_per_eV_per_atom_in_ranges_from_the_fermi_level": {"−1.5 to 0 eV": 0.42, "−0.3 to 0 eV": 0.39, "0 to 0.3 eV": 0.4, "0 to 1.5 eV": 0.37}, "shares_at_the_fermi_level_percent": {"Ba 5d": 23, "the rest": 76}, "states_at_the_fermi_level_per_eV_per_atom_of_its_element": {"Ba 5d": 1.07, "Zn 3d": 0.004}}, "ground_state": {"method": "r²SCAN", "program": "our DFT code", "energy_above_hull_meV_per_atom": 28, "magnetic_order": "none"}, "notes_on_the_results": {"notes": ["Within 1.5 eV of the Fermi level the density of states, per eV and atom and averaged over about 0.1 eV, is highest (0.48) at −0.70 eV. Within 1.5 eV of the Fermi level it is lowest (0.28) at +0.70 eV.", "The rest of the states lies in shells that aren't named, such as most elements' outer s, or in no orbital, as between the atoms. At the Fermi level it is so large that the named shells are a poor description. Most metals' empty p shells aren't projected on, so their neighbours' counts and shares take in part of that weight."]}, "run_times": {"this_property": ["Our DFT code, r²SCAN single point with density of states, 2 runs (13 atoms, 245 k-points, 1,521-point k-mesh for the density of states): 39 to 49 s each on 16 vCPUs (AMD EPYC).", "Of these, the runs added for the analysis of the shells (methods run: r²SCAN) used 13 vCPU-minutes.", "Of these, the runs added for the analysis of the Fermi level (methods run: r²SCAN) used 10 vCPU-minutes.", "A calculation may also rest on runs that weren't added for it."]}}